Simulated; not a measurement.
{"formula": "AgGaS2", "space_group": "I-42d", "property": "the electronic permittivity and Born charges in a chosen functional, on the same structure", "method": {"name": "the electrons' response, starting from the crystal as relaxed in r²SCAN", "program": "our DFT code", "settings": {"functional": "pbesol"}, "run_in": "PBEsol", "as_run": ["Our DFT code calculated the response to a field by perturbation theory in PBEsol, on the structure from r²SCAN."], "by_quantity": ["birefringence: PBEsol, on the structure from r²SCAN, of the electrons alone, at long wavelengths; in size", "electronic permittivity: PBEsol, on the structure from r²SCAN", "refractive index: PBEsol, on the structure from r²SCAN, of the electrons alone, at long wavelengths"], "in_general": "Perturbation theory in the chosen functional, with no U, gives the electrons' response to a uniform field, with local fields and exchange and correlation. The structure and magnetic order stay the ground state's, so a difference between functionals is the electrons' alone. Against about 20 crystals' measurements, the mean permittivity in PBEsol was typically 10% high, in r²SCAN 4% high and in HSE06 2% off, more at narrow gaps. Our DFT code, or in a repeat VASP, gives the permittivity and the Born charges, and our own scripts impose the crystal's symmetry and the charges' sum rule, and take square roots for the indices."}, "notes": ["Our DFT code calculated the response to a field by perturbation theory in PBEsol, on the structure from r²SCAN."], "structure": {"cell": {"a": 5.758, "c": 10.384}, "sites": [["Ag", "4a", 0, 0, 0], ["Ga", "4b", 0, 0, 0.5], ["S", "8d", 0.2894, 0.25, 0.125]], "relaxed_in": "r²SCAN", "starting_structure": "a measured one from the Crystallography Open Database"}, "values": {"electronic_permittivity_in_PBEsol": 7.34, "refractive_index_in_PBEsol": 2.71, "birefringence_in_PBEsol": 0.061}, "notes_on_the_results": {"notes": ["Electronic permittivity ε∞, with the ions held: 7.45 in the plane of a and b and 7.13 along c, with a mean of 7.34. Well below the gap and above the vibrations, the mean gives a refractive index of 2.710, and the birefringence is 0.061, with the lower index for a field along c.", "Born charges in e, as means over directions: Ag +1.09, Ga +2.75, S −1.92 (principal values −2.82, −1.70 and −1.25)."]}, "run_times": {"this_calculation": ["Our DFT code, PBEsol single point (8 atoms, 5×5×5 k-mesh): 6 s on 4 vCPUs (Intel Xeon).", "Our DFT code, PBEsol DFPT permittivity and Born charges with their ground state (8 atoms, 5×5×5 k-mesh, 8×8×8 non-uniform k-mesh for the field's response in a reduced basis): 4.4 min on 4 vCPUs (Intel Xeon).", "Together these used 18 vCPU-minutes."]}}